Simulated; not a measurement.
{"formula": "ZrAl3", "space_group": "Pmmn", "property": "relaxed structure and formation energy", "method": {"name": "r²SCAN", "program": "dft", "known_error": "On alloys and other crystals with few anions or none in our tests, it missed measured formation enthalpies by 0.05 eV per atom and volumes by 1.5% on average. Its competing phases and elements may have used any of our builds. Put on one zero, their energies agreed within 0.13 meV per atom in nine of ten, but about one magnetic run in fifty ended in another state."}, "notes": ["A learned potential took the relaxation's first steps, and DFT finished it. No distortion of lower symmetry was looked for, except any that an order of spins or orbitals brings, so the crystal may be unstable against one.", "The hull is built from a list of measured and predicted phases of these elements, in the same method. Most of those were relaxed by a learned potential and then loosely by DFT, which in a few left the potential's cell as it was.", "In our tests the cohesive energies of 22 transition metals missed by 0.4 eV per atom on average, and a compound carries its elements' errors in proportion.", "The states at the Fermi level are averaged over about 0.1 eV.", "A label such as Zr1 counts that element's sites, in the structure's order.", "The formation energy is relative to ω-Zr (lower in r²SCAN than its usual form) and fcc Al."], "structure": {"origin_choice": 2, "cell": {"a": 5.621, "b": 13.893, "c": 5.332}, "sites": [["Zr", "2a", 0.25, 0.25, 0.0904], ["Zr", "4e", 0.25, 0.5909, 0.6467], ["Al", "2b", 0.25, 0.75, 0.9972], ["Al", "4e", 0.25, 0.0813, 0.3665], ["Al", "4f", 0.0155, 0.25, 0.5764], ["Al", "8g", 0.0023, 0.0826, 0.8583]], "relaxed_in": "r²SCAN", "before_relaxation": {"source": "a calculated one from the Alexandria database", "space_group": "Pmmn", "origin_choice": 2, "cell": {"a": 5.642, "b": 13.951, "c": 5.359}, "sites": [["Zr", "2a", 0.25, 0.25, 0.091], ["Zr", "4e", 0.25, 0.5904, 0.6463], ["Al", "2b", 0.25, 0.75, 0.992], ["Al", "4e", 0.25, 0.0816, 0.3676], ["Al", "4f", 0.0139, 0.25, 0.5764], ["Al", "8g", 0.0019, 0.0827, 0.8587]]}}, "values": {"formation_energy_eV_per_atom": -0.482, "energy_above_hull_meV_per_atom": 43, "cohesive_energy_eV_per_atom": 4.6, "band_gap_eV": 0.0, "states_at_fermi_level_per_eV_per_atom": 0.3, "unenhanced_sommerfeld_coefficient_mJ_per_K2_per_mol_of_atoms": 0.7, "density_g_per_cm3": 4.12, "volume_Å3_per_atom": 17.35, "magnetic_order": "none", "dimensions_of_bonding": 3, "is_polar": false, "nearest_neighbours_Å": {"Al–Al": 2.64, "Zr–Al": 2.77}, "neighbours": {"Zr1": "12 Al at 2.77 to 3.04 Å [anticuboctahedron]", "Zr2": "12 Al at 2.81 to 3.04 Å [cuboctahedron]", "Al1": "6 Al (2 at 2.72 and 4 at 2.83 Å) and 4 Zr (2 at 2.85 and 2 at 2.89 Å)", "Al2": "4 Zr (1 at 2.77, 2 at 2.81 and 1 at 2.82 Å) and 8 Al at 2.91 to 3.05 Å [cuboctahedron]", "Al3": "7 Al at 2.64 to 2.98 Å and 4 Zr (1 at 2.91, 2 at 2.92 and 1 at 3.04 Å)", "Al4": "8 Al at 2.75 to 3.05 Å and 4 Zr (1 at 2.98, 2 at 3.00 and 1 at 3.04 Å) [cuboctahedron]"}, "shortest_distances_of_other_pairs_Å": {"Zr–Zr": 3.84}, "lowest_mixture_of_other_formulas": [{"formula": "ZrAl2", "space_group": "P6_3/mmc", "share_of_atoms": 0.75, "formation_energy_eV_per_atom": -0.607, "structure_is_from": "the Materials Project"}, {"formula": "Al", "share_of_atoms": 0.25}], "energy_above_that_mixture_meV_per_atom": -27}, "measured": ["Measured on ZrAl3 (tetragonal, I4/mmm): Sommerfeld coefficient 0.675 mJ/(K²·mol of atoms).", "Measured on ZrAl3 (tetragonal, I4/mmm): band gap 0 eV (a metal, no gap).", "Measured on Al3Zr (tetragonal, I4/mmm): density 4.1 g/cm³.", "Measured on Al3Zr (D023 tetragonal (tI16), I4/mmm): formation enthalpy -206.4 kJ/mol (298 K, solution calorimetry in liquid Al).", "Measured on ZrAl3 (I4/mmm): formation enthalpy -196 kJ/mol (Knudsen effusion).", "Measured on ZrAl3 (I4/mmm): volume 17.34 Å³/atom (diffraction)."], "notes_on_the_results": {"notes": ["The crystal lies 43 meV per atom above another structure of this formula, a measured one (COD 2100751) in space group I4/mmm. That structure has a formation energy of −0.525 eV per atom and 17.2 Å³ per atom, and is listed with 8 atoms in its primitive cell. On its own mesh of k-points, that structure's gap is zero in r²SCAN.", "No moments survive from a start with parallel spins."]}, "run_times": {"relaxation_and_ground_state": ["The learned potential PET-MAD, first guess at the structure, which DFT may not use (24 atoms): 8 s on 4 vCPUs (AMD EPYC).", "r²SCAN single point, 2 runs (24 atoms): 18 s (80 k-points, light settings) and 22 s (24 k-points, spin-polarised) on 4 vCPUs (Intel Xeon).", "r²SCAN single point, 2 runs (24 atoms): 9 s (240 k-points) and 10 s (80 k-points, spin-polarised, light settings) on 16 vCPUs (Intel Xeon).", "r²SCAN relaxation, 2 runs (24 atoms): 8 s (100 k-points, 6 steps) and 28 s (240 k-points, 5 steps) on 16 vCPUs.", "r²SCAN single point with band energies (24 atoms, 100 k-points, bands at 124 k-points): 20 s on 16 vCPUs (Intel Xeon).", "Together these used 23 vCPU-minutes."]}}